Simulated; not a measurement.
{"formula": "LaMg2Zn3", "space_group": "P6/mmm", "property": "electric field gradients and quadrupole couplings", "method": {"name": "r²SCAN", "program": "dft", "known_error": "In our tests on 74 crystals, 83 quadrupole couplings of various elements lay typically 10% from the measured ones, and within 25% four times in five, though small ones can be far off."}, "notes": ["The gradients are for atoms at rest. Vzz is the tensor's principal value of largest size. A coupling is the size of eQVzz/h, for the isotope's tabulated quadrupole moment Q (Stone, IAEA, INDC(NDS)-0833, 2021)."], "caution": "Some of these results are doubtful; see the notes after them.", "values": {"sites": {"La": {"Vzz_1e21_V_per_m2": -1.74, "asymmetry": 0.0, "Vzz_axis": "along c", "isotope": "139La", "quadrupole_coupling_size_MHz": 8.66, "highest_NQR_line_MHz": 1.86}, "Mg": {"Vzz_1e21_V_per_m2": -0.81, "asymmetry": 0.0, "isotope": "25Mg", "quadrupole_coupling_size_MHz": 3.91, "highest_NQR_line_MHz": 1.17}, "Zn": {"Vzz_1e21_V_per_m2": 1.31, "asymmetry": 0.82, "isotope": "67Zn", "quadrupole_coupling_size_MHz": 3.85, "highest_NQR_line_MHz": 1.05}}}, "structure": {"cell": {"a": 5.651, "c": 4.418}, "sites": [["La", "1a", 0, 0, 0], ["Mg", "2c", "1/3", "2/3", 0], ["Zn", "3g", 0.5, 0, 0.5]], "relaxed_in": "r²SCAN", "starting_structure": "a calculated one from the Alexandria database"}, "ground_state": {"method": "r²SCAN", "program": "dft", "energy_above_hull_meV_per_atom": 54, "magnetic_order": "none"}, "notes_on_the_results": {"notes": ["At Mg and Zn, a coarser mesh of k-points may change the gradient by up to a quarter, or by 0.04 × 10²¹ V/m² where it is small.", "Where the asymmetry is near 1, Vzz's sign and axis say little."]}, "run_times": {"this_property": ["r²SCAN single point with electric field gradients (6 atoms, 4,275 k-points): 10 s on 16 vCPUs (AMD EPYC).", "r²SCAN single point with electric field gradients (6 atoms, 1,815 k-points): 8 s on 4 vCPUs (AMD EPYC).", "Together these used 3.2 vCPU-minutes."]}}